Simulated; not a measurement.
{"material": "MoB on Cd₂SeTe(110)", "family": "metallic compounds on III–V and II–VI semiconductors", "design": {"semiconductor": "Cd2SeTe", "face": "(110)", "contact": "MoB"}, "name": "MoB on Cd₂SeTe(110)", "semiconductor": "Cd2SeTe", "semiconductor_face": "(110)", "contact": "MoB", "contact_structure": "relaxed from COD 9008953", "contact_space_group": "I4_1/amd", "spin": "none, so any magnetic order is left out", "terminating_element": null, "segregated_element": null, "method": "Periodic cells of alternating semiconductor and contact, each with two interfaces and its own orientation of the contact, which takes the strain. The learned potential PET-MAD chose each cell's endings and arrangement. Our DFT code then relaxed all but the semiconductor's middle in r²SCAN (PAW, 480 eV). A barrier joins r²SCAN's Fermi level to the bulk's HSE06 band edges through the electrostatic potential in that middle, with spin–orbit coupling in the valence edge. It and the interface energy are means of the cell's two interfaces. The interface energy is against the bulk semiconductor and the strained contact, whose strain energy is the learned potential's, at the chemical potentials given, which are in the middle of any range that is left free, and against the pure element for any added atoms. That with no reservoir has each cell at the potentials that favour it least, of those that the two crystals allow with the difference between the two mixed elements held as given. A relaxation has settled once its forces are under 0.12 eV/Å and the next step promises under 0.03 eV, or once they are under 0.35 eV/Å and two steps have gained under 0.03 eV.", "check_against_measurements": {"summary": "This method failed its comparison with measurements on such contacts. Against 47 published barriers of cleanly laid contacts on III–V crystals, nearly all pure metals and two on an antimony-covered face, it was 0.30 eV off (root mean square), and 0.19 eV too low on average. The difference between two contacts on one crystal was 0.22 eV off, which is worse than the 0.17 eV of predicting none, though the difference between two semiconductors under one metal did beat that. These compounds, the ordered alloys and interface energies are unchecked. So these values are this method's, and aren't known to be a real contact's.", "properties": {}}, "notes": ["with one cell, the barrier is that of the arrangement found, and another search could give a different one", "every interface is clean and at 0 K; the search lets the outer 3 to 4 Å of each crystal mix, which for a reactive metal can take up most or all of the contact, as that may be only 11 Å thick", "the search is short and can miss the lowest arrangement, and the barriers have no image lowering or band bending", "the k-mesh is shifted to leave out the zone's centre, so states at a band's very edge aren't sampled; a negative barrier means that the Fermi level lies in the band, and its size is rough", "VASP supplied the band edges' small steps from the k-mesh to the true extrema, and the spin–orbit shift", "the two mixed elements' chemical potentials differ as the energies of formation of CdSe and CdTe do, or as nearly as the contact allows", "Cd₂SeTe is an ordered crystal, which stands for the alloy with equal parts", "a parent compound's calculated gap is 0.2 to 0.4 eV too narrow, so this crystal's is probably narrower than the real alloy's", "the comparison with measurements above has no II–VI crystal; in a separate one, electron barriers on ZnS, ZnTe and CdTe were nearly 0.4 eV too low"], "caution": "Some of these results are doubtful; see the notes after them.", "electron_barrier_eV": 0.2, "hole_barrier_eV": 0.9, "hse06_band_gap_eV": 1.1, "interface_energy_J_per_m2": 1.57, "interface_energy_with_no_reservoir_J_per_m2": 2.03, "values_are": "means over the cells", "cells_without_a_result": 0, "barrier_standard_error_eV": 0.78, "barrier_standard_error_is": "from the difference between a cell's two interfaces", "chemical_potentials_against_the_elements_eV": {"Cd": -0.55, "Se": -0.95, "Te": -0.55, "Mo": -0.53, "B": -0.53}, "cells": [{"contact_face": "(001)", "contact_strains_percent": [1.5, -3.7], "area_angstrom2": 56.9, "formula": "B36Cd20Mo36Se14Te12", "electron_barrier_eV": 0.2, "hole_barrier_eV": 0.9, "interface_energy_J_per_m2": 1.57, "rough_electron_barriers_at_the_semiconductors_upper_and_lower_faces_from_the_field_in_its_middle_eV": [0.98, -0.58], "depth_of_the_deepest_atom_whose_bonding_differs_from_the_bulks_angstrom": 4.8, "k_mesh": [4, 4, 1], "largest_force_eV_per_angstrom": 0.028, "relaxation_settled": true, "thickest_mixed_layer_angstrom": 0.0, "contact_atoms": 72, "contact_atoms_over_3.6_angstrom_from_the_semiconductors": 47, "structure_from_the_learned_potential": {"lattice_angstrom": [[0.0, 6.324, 0.0], [-9.002, 0.0, 0.0], [-4.402, -1.257, 38.303]], "species": ["Mo", "Mo", "Mo", "Mo", "Mo", "Mo", "B", "B", "B", "B", "B", "B", "B", "B", "B", "B", "B", "B", "Mo", "Mo", "Mo", "Mo", "Mo", "Mo", "Se", "Cd", "Cd", "Se", "Te", "Te", "Cd", "Se", "Se", "Cd", "Te", "Cd", "Cd", "Te", "Se", "Cd", "Se", "Cd", "Cd", "Te", "Cd", "Te", "Se", "Cd", "Se", "Cd", "Cd", "Te", "Cd", "Te", "Se", "Cd", "Se", "Cd", "Cd", "Te", "Cd", "Te", "Se", "Cd", "Se", "Cd", "Te", "Te", "Se", "Se", "Mo", "Mo", "Mo", "Mo", "Mo", "Mo", "B", "B", "B", "B", "B", "B", "B", "B", "B", "B", "B", "B", "Mo", "Mo", "Mo", "Mo", "Mo", "Mo", "Mo", "Mo", "Mo", "Mo", "Mo", "Mo", "B", "B", "B", "B", "B", "B", "B", "B", "B", "B", "B", "B", "Mo", "Mo", "Mo", "Mo", "Mo", "Mo"], "cartesian_positions_angstrom": [[-6.755, 0.399, -18.272], [-6.756, 3.525, -18.272], [-0.756, 3.545, -18.242], [-0.757, 0.38, -18.242], [-3.758, 3.546, -18.24], [-3.757, 0.379, -18.239], [-8.266, 5.121, -17.572], [-5.25, 5.123, -17.57], [-5.248, 1.96, -17.522], [-8.267, 1.96, -17.515], [-2.26, 5.124, -17.511], [-2.255, 1.961, -17.507], [-6.755, 5.12, -16.668], [-6.761, 1.962, -16.546], [-0.749, 5.123, -16.536], [-3.758, 1.961, -16.53], [-3.773, 5.124, -16.529], [-0.751, 1.96, -16.52], [-2.26, 3.525, -15.8], [-8.215, 0.369, -15.804], [-2.259, 0.398, -15.796], [-8.222, 3.543, -15.796], [-5.294, 3.525, -15.786], [-5.3, 0.394, -15.786], [-6.736, 5.11, -14.186], [-3.699, 5.152, -13.778], [-0.789, 5.139, -13.774], [-5.194, 1.967, -13.724], [-8.377, 1.928, -13.533], [-2.327, 1.973, -13.515], [-6.721, 3.326, -11.406], [-4.453, 4.803, -11.254], [-0.063, 4.799, -11.231], [-2.261, 3.387, -10.84], [-6.745, 1.653, -9.136], [-8.948, 6.263, -8.963], [-4.552, 6.252, -8.952], [-2.254, 1.518, -8.866], [-4.526, 4.739, -6.767], [-6.753, 3.224, -6.76], [0.024, 4.746, -6.771], [-2.247, 3.326, -6.674], [-4.501, 6.213, -4.5], [-6.751, 1.58, -4.5], [0.0, 6.213, -4.5], [-2.25, 1.58, -4.5], [-4.501, 4.744, -2.25], [-6.751, 3.273, -2.25], [0.0, 4.744, -2.25], [-2.25, 3.273, -2.25], [-4.501, 6.213, 0.0], [-6.751, 1.58, 0.0], [0.0, 6.213, 0.0], [-2.25, 1.58, 0.0], [-4.501, 4.744, 2.25], [-6.751, 3.273, 2.25], [0.0, 4.744, 2.25], [-2.25, 3.273, 2.25], [-4.501, 6.213, 4.5], [-6.751, 1.58, 4.5], [0.0, 6.213, 4.5], [-2.25, 1.58, 4.5], [-4.473, 4.854, 6.702], [-6.757, 3.646, 6.381], [-0.019, 4.858, 6.786], [-2.238, 3.386, 6.663], [-3.714, 2.275, 9.151], [-8.113, 2.261, 9.596], [-1.922, 5.446, 9.823], [-5.438, 5.453, 9.862], [-3.655, 3.946, 11.376], [-3.648, 0.64, 11.39], [-0.634, 3.871, 11.516], [-0.639, 0.703, 11.52], [-6.688, 3.867, 11.536], [-6.683, 0.706, 11.538], [-2.145, 2.29, 12.133], [-5.17, 2.288, 12.138], [-8.164, 5.449, 12.229], [-2.169, 5.449, 12.312], [-8.164, 2.287, 12.308], [-5.15, 5.448, 12.314], [-3.657, 2.292, 13.06], [-0.666, 2.29, 13.207], [-6.658, 2.29, 13.221], [-0.667, 5.451, 13.237], [-6.654, 5.451, 13.247], [-3.66, 5.453, 13.285], [-2.177, 3.842, 13.923], [-2.176, 0.741, 13.925], [-5.139, 3.841, 13.927], [-5.138, 0.741, 13.927], [-8.163, 3.882, 13.963], [-8.163, 0.702, 13.965], [-6.654, 2.288, 15.764], [-3.658, 2.287, 15.771], [-0.661, 2.288, 15.762], [-6.653, 5.451, 15.763], [-3.658, 5.452, 15.767], [-0.661, 5.452, 15.762], [-5.159, 0.705, 16.481], [-2.161, 0.705, 16.479], [-8.157, 0.705, 16.483], [-5.158, 3.87, 16.48], [-2.161, 3.869, 16.477], [-8.158, 3.869, 16.482], [-5.162, 2.287, 17.52], [-2.157, 2.286, 17.516], [-8.157, 2.287, 17.517], [-5.161, 5.448, 17.518], [-2.159, 5.448, 17.514], [-8.156, 5.448, 17.513], [-6.658, 0.705, 18.236], [-3.66, 0.707, 18.229], [-0.654, 0.705, 18.226], [-6.658, 3.868, 18.234], [-3.66, 3.866, 18.228], [-0.654, 3.868, 18.226]]}, "structure_relaxed_in_r2scan": {"lattice_angstrom": [[0.0, 6.324, 0.0], [-9.002, 0.0, 0.0], [-4.402, -1.247, 38.295]], "species": ["Mo", "Mo", "Mo", "Mo", "Mo", "Mo", "B", "B", "B", "B", "B", "B", "B", "B", "B", "B", "B", "B", "Mo", "Mo", "Mo", "Mo", "Mo", "Mo", "Se", "Cd", "Cd", "Se", "Te", "Te", "Cd", "Se", "Se", "Cd", "Te", "Cd", "Cd", "Te", "Se", "Cd", "Se", "Cd", "Cd", "Te", "Cd", "Te", "Se", "Cd", "Se", "Cd", "Cd", "Te", "Cd", "Te", "Se", "Cd", "Se", "Cd", "Cd", "Te", "Cd", "Te", "Se", "Cd", "Se", "Cd", "Te", "Te", "Se", "Se", "Mo", "Mo", "Mo", "Mo", "Mo", "Mo", "B", "B", "B", "B", "B", "B", "B", "B", "B", "B", "B", "B", "Mo", "Mo", "Mo", "Mo", "Mo", "Mo", "Mo", "Mo", "Mo", "Mo", "Mo", "Mo", "B", "B", "B", "B", "B", "B", "B", "B", "B", "B", "B", "B", "Mo", "Mo", "Mo", "Mo", "Mo", "Mo"], "cartesian_positions_angstrom": [[-6.757, 0.369, -18.295], [-6.754, 3.504, -18.296], [-0.758, 3.52, -18.274], [-0.754, 0.354, -18.269], [-3.753, 3.523, -18.27], [-3.754, 0.351, -18.266], [-8.27, 5.095, -17.556], [-5.241, 5.098, -17.554], [-5.255, 1.937, -17.543], [-8.258, 1.935, -17.536], [-2.256, 5.099, -17.491], [-2.255, 1.94, -17.53], [-6.753, 5.098, -16.663], [-6.759, 1.934, -16.542], [-0.753, 5.096, -16.519], [-3.766, 1.937, -16.526], [-3.762, 5.097, -16.516], [-0.744, 1.936, -16.52], [-2.259, 3.484, -15.818], [-8.224, 0.36, -15.814], [-2.257, 0.395, -15.819], [-8.231, 3.498, -15.822], [-5.285, 3.488, -15.809], [-5.286, 0.38, -15.808], [-6.745, 5.078, -14.239], [-3.703, 5.164, -13.791], [-0.798, 5.141, -13.795], [-5.202, 1.951, -13.675], [-8.364, 1.912, -13.506], [-2.345, 1.957, -13.466], [-6.719, 3.371, -11.435], [-4.448, 4.814, -11.238], [-0.059, 4.812, -11.221], [-2.253, 3.398, -10.838], [-6.75, 1.669, -9.151], [-8.95, 6.268, -8.962], [-4.562, 6.259, -8.954], [-2.257, 1.522, -8.855], [-4.529, 4.743, -6.767], [-6.753, 3.226, -6.766], [0.028, 4.749, -6.77], [-2.247, 3.337, -6.675], [-4.501, 6.213, -4.5], [-6.751, 1.58, -4.5], [0.0, 6.213, -4.5], [-2.25, 1.58, -4.5], [-4.501, 4.744, -2.25], [-6.751, 3.273, -2.25], [0.0, 4.744, -2.25], [-2.25, 3.273, -2.25], [-4.501, 6.213, 0.0], [-6.751, 1.58, 0.0], [0.0, 6.213, 0.0], [-2.25, 1.58, 0.0], [-4.501, 4.744, 2.25], [-6.751, 3.273, 2.25], [0.0, 4.744, 2.25], [-2.25, 3.273, 2.25], [-4.501, 6.213, 4.5], [-6.751, 1.58, 4.5], [0.0, 6.213, 4.5], [-2.25, 1.58, 4.5], [-4.481, 4.857, 6.697], [-6.765, 3.653, 6.401], [-0.026, 4.874, 6.789], [-2.23, 3.402, 6.681], [-3.742, 2.254, 9.077], [-8.139, 2.261, 9.561], [-1.89, 5.424, 9.826], [-5.465, 5.428, 9.846], [-3.666, 3.886, 11.354], [-3.649, 0.666, 11.382], [-0.632, 3.838, 11.526], [-0.634, 0.696, 11.525], [-6.687, 3.837, 11.539], [-6.684, 0.699, 11.538], [-2.147, 2.27, 12.138], [-5.166, 2.27, 12.145], [-8.162, 5.432, 12.224], [-2.169, 5.431, 12.28], [-8.161, 2.268, 12.323], [-5.152, 5.431, 12.279], [-3.657, 2.273, 13.086], [-0.67, 2.269, 13.232], [-6.649, 2.27, 13.237], [-0.665, 5.432, 13.222], [-6.655, 5.432, 13.226], [-3.659, 5.433, 13.23], [-2.177, 3.829, 13.949], [-2.176, 0.71, 13.952], [-5.139, 3.829, 13.952], [-5.142, 0.71, 13.954], [-8.161, 3.871, 13.982], [-8.161, 0.669, 13.982], [-6.657, 2.28, 15.741], [-3.658, 2.27, 15.733], [-0.659, 2.274, 15.748], [-6.651, 5.424, 15.739], [-3.657, 5.432, 15.729], [-0.665, 5.431, 15.743], [-5.162, 0.689, 16.474], [-2.156, 0.689, 16.47], [-8.156, 0.686, 16.477], [-5.157, 3.852, 16.478], [-2.159, 3.852, 16.474], [-8.16, 3.854, 16.484], [-5.164, 2.271, 17.498], [-2.155, 2.27, 17.495], [-8.155, 2.27, 17.5], [-5.155, 5.433, 17.498], [-2.162, 5.434, 17.494], [-8.156, 5.434, 17.495], [-6.654, 0.682, 18.23], [-3.662, 0.695, 18.224], [-0.657, 0.682, 18.234], [-6.654, 3.857, 18.24], [-3.659, 3.848, 18.231], [-0.66, 3.859, 18.238]]}}], "notes_on_the_results": {"notes": ["in cell 1 the two interfaces together are rich in the semiconductor's anions, as the search could choose among a face's endings and add atoms; a real contact with fewer to draw on could have another barrier", "at electron barriers under 0.14 eV the Fermi level is inside r²SCAN's own conduction band, whose electrons may hold the barrier up", "the search could add or remove atoms at the chemical potentials given, as if from a reservoir, and the interface energy includes what that gained; had the two crystals been their only source, with pure elements left over or the alloy's proportions shifted, the same cells would give 2.03 J/m², or less if those elements reacted in turn"]}, "run_times": ["structure search with the learned potential PET-MAD (118 atoms): 823 s on 16 vCPUs (AMD EPYC).", "r²SCAN relaxation in our DFT code (118 atoms): 211 s on 16 vCPUs (AMD EPYC).", "r²SCAN single point in our DFT code (118 atoms): 584 s on 16 vCPUs (AMD EPYC)."]}